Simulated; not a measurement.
{"formula": "Zr3Ti", "space_group": "P6_3/mmc", "property": "relaxed structure and formation energy", "method": {"name": "r²SCAN", "program": "dft", "known_error": "On alloys and other crystals with few anions or none in our tests, it missed measured formation enthalpies by 0.05 eV per atom and volumes by 1.5% on average. Its competing phases and elements may have used any of our builds. Put on one zero, their energies agreed within 0.13 meV per atom in nine of ten, but about one magnetic run in fifty ended in another state."}, "notes": ["A learned potential took the relaxation's first steps, and DFT finished it. No distortion of lower symmetry was looked for, except any that an order of spins or orbitals brings, so the crystal may be unstable against one.", "The hull is built from a list of measured and predicted phases of these elements, in the same method. Most of those were relaxed by a learned potential and then loosely by DFT, which in a few left the potential's cell as it was.", "In our tests the cohesive energies of 22 transition metals missed by 0.4 eV per atom on average, and a compound carries its elements' errors in proportion.", "The states at the Fermi level are averaged over about 0.1 eV.", "The formation energy is relative to ω-Zr (lower in r²SCAN than its usual form) and ω-Ti (lower in r²SCAN than its usual form).", "Our list of phases has no other structure of this formula, so none was compared."], "structure": {"cell": {"a": 6.351, "c": 5.024}, "sites": [["Zr", "6h", 0.8295, 0.659, 0.25], ["Ti", "2c", "1/3", "2/3", 0.25]], "relaxed_in": "r²SCAN", "before_relaxation": {"source": "a calculated one from the Open Quantum Materials Database", "space_group": "P6_3/mmc", "cell": {"a": 6.321, "c": 5.037}, "sites": [["Zr", "6h", 0.8296, 0.6592, 0.25], ["Ti", "2c", "1/3", "2/3", 0.25]]}}, "values": {"formation_energy_eV_per_atom": 0.043, "energy_above_hull_meV_per_atom": 43, "cohesive_energy_eV_per_atom": 5.4, "band_gap_eV": 0.0, "states_at_fermi_level_per_eV_per_atom": 0.82, "unenhanced_sommerfeld_coefficient_mJ_per_K2_per_mol_of_atoms": 1.93, "density_g_per_cm3": 6.09, "volume_Å3_per_atom": 21.94, "magnetic_order": "none", "dimensions_of_bonding": 3, "is_polar": false, "nearest_neighbours_Å": {"Zr–Ti": 3.09}, "neighbours": {"Zr": "4 Ti (2 at 3.09 and 2 at 3.18 Å) and 8 Zr (2 at 3.10, 4 at 3.14 and 2 at 3.25 Å) [anticuboctahedron]", "Ti": "12 Zr (6 at 3.09 and 6 at 3.18 Å) [anticuboctahedron]"}, "lowest_mixture_of_other_formulas": [{"formula": "Zr", "share_of_atoms": 0.75}, {"formula": "Ti", "share_of_atoms": 0.25}], "energy_above_that_mixture_meV_per_atom": 43}, "measured": ["Measured on Ti0.25Zr0.75 (alloy, α (hcp), P63/mmc): band gap 0 eV (a metal, no gap)."], "notes_on_the_results": {"notes": ["The relaxed crystal is itself among the listed phases, one built by analogy with a form of HfZr₃.", "No lower state came from starting with parallel or opposed spins."]}, "run_times": {"relaxation_and_ground_state": ["The learned potential PET-MAD, first guess at the structure, which DFT may not use (8 atoms): 13 s on 4 vCPUs (AMD EPYC).", "r²SCAN single point, 13 runs (8 atoms): from 7 s (252 k-points, light settings) to 31 s (252 k-points, spin-polarised, light settings) on 4 vCPUs (AMD EPYC), summing to 3.4 min.", "r²SCAN single point, 4 runs (spin-polarised, light settings): from 13 s (16 atoms, 144 k-points) to 22 s (16 atoms, 126 k-points) on 16 vCPUs (AMD EPYC), summing to 69 s.", "r²SCAN relaxation (8 atoms, 288 k-points, 5 steps): 15 s on 4 vCPUs (AMD EPYC).", "r²SCAN single point with band energies (8 atoms, 288 k-points, bands at 136 k-points): 19 s on 4 vCPUs (AMD EPYC).", "Together these used 35 vCPU-minutes."]}}